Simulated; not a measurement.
{"formula": "Sc3PtN", "space_group": "Cmcm", "property": "orbital make-up of the electronic states", "method": {"name": "r²SCAN, with Löwdin's projections of the states", "program": "our DFT code", "known_error": "In our tests on 61 crystals, our DFT code and VASP agreed within 0.05 eV on a centre and 1 point on a share nine times in ten, but another choice of orbitals often changes a share by 10 to 60% of itself, and typically moves a centre by 0.1 eV, or by 0.3 for an early metal's d and 0.7 for a metal's p."}, "notes": ["Our DFT code projects the states on free atoms' orbitals, made orthogonal by Löwdin's method, and our own script averages over energy, so counts and shares are approximate.", "The values leave out spin–orbit coupling."], "caution": "The crystal's structure or ground state is in some doubt; see the notes after the results.", "values": {"filled_shells": null, "shares_at_the_fermi_level_percent": null}, "structure": {"cell": {"a": 3.317, "b": 11.664, "c": 8.543}, "sites": [["Sc", "4c", 0, 0.0528, 0.25], ["Sc", "8f", 0, 0.3728, 0.0558], ["Pt", "4c", 0, 0.7439, 0.25], ["N", "4a", 0, 0, 0]], "relaxed_in": "r²SCAN", "starting_structure": "a calculated one from the Alexandria database"}, "ground_state": {"method": "r²SCAN", "program": "our DFT code", "energy_above_hull_meV_per_atom": 99, "magnetic_order": "ferromagnetic", "kind_of_order_is_decided_in_this_method": false}, "notes_on_the_results": {"notes": ["A run for this analysis departs from the ground state's: a moment differs by 0.43 μB. So one of the two isn't converged, or they are in different states. For that reason its figures, which follow, don't count as the crystal's values. Filled states per atom, of the shells that this analysis covers, with their centre, and in brackets their mean energies around the 10% and the 90% mark: Sc 3d, 1.7 electrons at −2.31 eV (−4.67 to −0.21); Pt 5d, 9.0 electrons at −3.70 eV (−4.43 to −2.83); N 2p, 4.3 electrons at −3.88 eV (−4.98 to −2.74). Energies are from the Fermi level, and states are counted down to −12 eV. A shell may have gaps between its marks, and a little weight in a distant band can pull either one far out. The d shell of Sc is wide enough to take in part of its neighbours' states, so its count can be too high.", "A run for this analysis departs from the ground state's: a moment differs by 0.43 μB. So one of the two isn't converged, or they are in different states. For that reason its figures, which follow, don't count as the crystal's values. States at the Fermi level, per eV and per atom of each element: Sc 3d 0.662, Pt 5d 0.135 and N 2p 0.045. So the states there are 74% Sc 3d, 5% Pt 5d, 2% N 2p and 19% in other orbitals. The d shell of Sc is wide enough to take in part of its neighbours' states, so its share can be too high. All the states, of both spins, per eV and atom: 0.537 at the Fermi level. Below it they average 0.680 over 0.3 eV and 0.519 over 1.5 eV, and above it 0.707 and 0.653. Within 1.5 eV of the Fermi level, and averaged over about 0.1 eV, that density is highest (0.89) at +0.35 eV, and stays above half of that from −0.97 to +0.72 eV. It is lowest (0.25) at the lower end of that range.", "The remaining notes are on the crystal's structure and ground state.", "The magnetic order is undecided, since a rougher run with opposed spins, which are slight within the atomic spheres, ended near or below parallel spins and wasn't followed up. DFT often gives a metal weak moments that the real one lacks, so this one's may not be real.", "The moments vanish in a run with spin–orbit coupling, so the magnetic order that is given may exist only without it."]}, "run_times": {"this_property": ["Our DFT code, r²SCAN single point with density of states, 4 runs (10 atoms, 3,528-point k-mesh for the density of states, spin-polarised): from 1.7 min (484 k-points) to 4.6 min (2,023 k-points) on 16 vCPUs (Intel Xeon), summing to 12 min."]}}